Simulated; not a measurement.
{"formula": "CsLiFeCl4", "space_group": "P-1", "property": "effective masses", "method": {"name": "r²SCAN+U+rVV10 without spin–orbit coupling or phonons, as the bare bands' conductivity masses, averaged over each edge's carriers at 300 K", "program": "The DFT code and BoltzTraP2 26.3.1"}, "notes": ["A carrier's mass is the harmonic mean over directions.", "The distance to the next band is the least at one k-point, among the states within 0.1 eV of the edge.", "The moments are held in their order, which a real crystal may have lost at 300 K. Another order, even of nearly the same energy, can halve or double a heavy mass.", "Values are capped at 50 mₑ. A heavier mass is only rough, and the interpolation's noise can make it far too light.", "These masses can depend strongly on the U, and with the same U two codes differed by a quarter in one of our tests. Real carriers in such a crystal may hop as small polarons, which are left out.", "The remaining notes are on the crystal's structure and ground state.", "In our tests on five chlorides and bromides, the gap in r²SCAN with a U was up to 1.5 eV too narrow.", "r²SCAN+U+rVV10 can choose the wrong magnetic order, or give one to a crystal that really has none.", "With a U, an order of the d orbitals can distort a crystal far more than it really does."], "caution": "Some of these results are doubtful; see the notes after them.", "structure": {"cell": {"a": 6.328, "b": 7.161, "c": 8.618, "alpha": 106.1, "beta": 109.72, "gamma": 91.5}, "sites": [["Cs", "2i", 0.1361, 0.1865, 0.4033], ["Li", "2i", 0.418, 0.1725, 0.059], ["Fe", "2i", 0.2969, 0.6074, 0.115], ["Cl", "2i", 0.0668, 0.2671, 0.0079], ["Cl", "2i", 0.2799, 0.6692, 0.3909], ["Cl", "2i", 0.3323, 0.5427, 0.8202], ["Cl", "2i", 0.4728, 0.0567, 0.7979]], "relaxed_in": "r²SCAN+U+rVV10 (U = 2.5 eV on Fe)", "starting_structure": "a calculated one from the Alexandria database"}, "values": {"electron_mass_mₑ": 23, "electron_masses_by_direction_mₑ": {"along a": 7.8, "at 2° from b": "over 50", "normal to the ab plane": "over 50"}, "electron_density_of_states_mass_mₑ": 13, "effective_density_of_conduction_states_at_300_K_per_cm3": 1.2e+21, "distance_to_the_next_conduction_band_of_its_spin_eV": 0.01, "hole_mass_mₑ": "over 50", "hole_masses_by_direction_mₑ": {"at 3° from a": 38, "along b": "over 50", "normal to the ab plane": "over 50"}, "hole_density_of_states_mass_mₑ": 15, "effective_density_of_valence_states_at_300_K_per_cm3": 1.5e+21, "distance_to_the_next_valence_band_of_its_spin_eV": 0.1}, "ground_state": {"method": "r²SCAN+U+rVV10", "program": "dft", "energy_above_hull_meV_per_atom": 50, "magnetic_order": "antiferromagnetic", "kind_of_order_is_decided_in_this_method": false}, "notes_on_the_results": {"notes": ["Electrons: 7.83 mₑ along a, 1400 at 2° from b and 6300 normal to the ab plane, with a harmonic mean of 23.3. Their density-of-states mass, with all bands and valleys, is 13.1 mₑ. At the edge's own wavevector, the next band of its spin lies 0.10 eV higher. Among the states within 0.1 eV of the edge, that vertical distance falls to about 0.01 eV.", "Holes: 37.7 mₑ at 3° from a, 170 along b and over 100000 normal to the ab plane, with a harmonic mean of 93. Their density-of-states mass, with all bands and valleys, is 15.3 mₑ. At the edge's own wavevector, the next band of its spin lies 0.16 eV lower. Among the states within 0.1 eV of the edge, that vertical distance falls to about 0.10 eV.", "The magnetic cell is twice as large as the crystal's primitive cell. That folds the bands, so the next band can be the same one, brought from another wavevector.", "The interpolation failed our checks on a uniform k-mesh of 80 points, so these masses are from one of 192, with any finer points near the band edges.", "The remaining notes are on the crystal's structure and ground state.", "The crystal's relaxation began in space group P2_1/m with 14 atoms in the primitive cell, and didn't keep that symmetry.", "The magnetic order is undecided, since the lowest states are too close to rank with confidence."], "on_the_method": {"known_error": "We have no test on magnets or on bands as narrow as its electrons' and holes', whose masses depend strongly on the functional and the U, and whose real carriers often hop as small polarons."}}, "run_times": {"this_property": ["r²SCAN+U+rVV10 single point with band energies, 11 runs (28 atoms, 60 k-points, spin-polarised): from 39 s (bands at 1 k-point) to 5.1 min (bands at 186 k-points) on 16 vCPUs (Intel Xeon), summing to 31 min.", "BoltzTraP2, band interpolation and Boltzmann transport, 2 runs (28 atoms, 16 bands): 5 s (89 irreducible k-points) and 11 s (936 irreducible k-points) on 4 vCPUs (AMD EPYC).", "Together these used 8.2 vCPU-hours."]}}